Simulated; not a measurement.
{"subject": "A step of wet etching: the Si–O bond of SiF₃–OSiH₃, attacked in water by NH₂OH, by its O, with 3 further water molecules", "context": "The cluster is a free molecule that stands for one site of SiO₂, with no lattice to hold it. The etchant is met in hydroxylamine strippers. Clusters and etchants are crossed systematically, so this needn't be a workable etch, and one step's rate isn't a film's etch rate.", "cluster_smiles": "F[Si:1](F)(F)[O:2][SiH3]", "etchant_smiles": "[OH:3]N", "numbered_atoms": "1 is the centre, 2 leaves it, and 3 or an atom like it attacks. Protons on N, O, S and halogens are free to move, so the names are of the starting forms.", "total_charge": 0, "method": {"search": "A learned potential (OrbMol-v2), with a correction for the solvent that we fitted to DFT, searched at random for the complexes, intermediates and saddles, with protons passing directly or by way of the other molecules. It kept only paths on which the named etchant breaks the named bond, though a water may bind the centre too, and which leave the cluster's other bonds whole. So an attack by another of the molecules, on another bond or on a capping group may be faster. Most of that search ran on a quicker network that we taught to copy the potential, which then refined the lowest. All structures are closed shells, so no path by way of radicals, or of the solid's own electrons and holes, was searched.", "structures_and_vibrations": "B3LYP-D4 in PySCF, in a C-PCM continuum of water with SMD's radii (but at least 2 Å for metals), then converged the lowest candidates, followed each saddle downhill to both its ends by relaxations in short steps, and gave the vibrations, by differences of its forces. Its basis is def2-SVP on H to F, and def2-TZVP on heavier atoms without the main groups' f functions, with diffuse functions on N, chalcogens and halogens. Every structure, vibration and energy here is from DFT or beyond. ", "energies": "Final energies are single points by PySCF, in the def2-TZVPD basis with density fitting, in SMD's continuum of water at 25 °C, with SMD18's radii for Br and I and at least 2 Å for each metal. Elements past Kr have def2's scalar-relativistic core potentials, and there is no other relativity, no spin–orbit coupling and no counterpoise correction. The second continuum is C-PCM, with 1.2 times the van der Waals radii (1.32 Å for H, and at least 2.4 Å for metals) and no surface tensions. The values in a vacuum are on the same structures. There most ions with two or more negative charges don't bind their last electrons, which only the basis holds in. CCSD(T) is a composite estimate of its basis limit in a vacuum, with ωB97M-V's solvation energy added: Hartree–Fock in quadruple zeta, MP2's correlation extrapolated from triple and quadruple zeta (both by PySCF), and Psi4's DLPNO-CCSD(T) less its local MP2 in triple zeta, with its normal cut-offs, but for a tight one on pairs and looser ones on triples. The bases are jun-cc-pV(n+d)Z for H, B to F and Al to Cl, cc-pwCVnZ for the d block, and aug-cc-pwCVnZ less its highest diffuse shell for the heavier p block, with core potentials from Cu on. The d block's outer cores and the heavier p block's d shells are correlated, and other cores are frozen. On 14 small reactions of ours, the local approximation was 0.014 eV (0.6% of their mean size) from canonical CCSD(T) on average, and at most 0.04 eV (3%), and bound every complex a little too weakly.", "charges_and_bond_orders": "Charges, Wiberg's bond orders (both in intrinsic atomic orbitals) and frontier levels are ωB97M-V's in SMD. Atoms are numbered by their lines in that point's own structure, and angles are in degrees.", "free_energies": "A free energy adds to each method's energy the zero-point and thermal terms of a rigid rotor and harmonic oscillator, with Grimme's free-rotor entropy for soft modes, at 1 mol/L. Each state is the lowest arrangement that was found for it, with no symmetry number or entropy of conformers, so values are for one bond. Changes of conformer and of hydrogen bonds, the moves of protons away from an intermediate's centre or within the reactants' and products' complexes, and a metal's uptake of water are all taken to be fast.", "barriers_and_rates": "The barrier is the largest rise in free energy along the path, from the separate reactants, their complex, or any intermediate that is reached before that rise's top. B3LYP-D4, with estimated thermal terms, judges which minima off the path are so reached. But where such a minimum seemed deep enough to raise the barrier, and its way in lay within about 30 kJ/mol of that top, ωB97M-V at 25 °C settles it for all methods. Every method's barrier is along the path that is lowest by ωB97M-V, which needn't be its own lowest. Rates are Eyring's, with no tunnelling or recrossing. The continuum is that of pure water at 25 °C at every temperature, which is a rough stand-in for a hot or concentrated bath, and its own entropy is counted in the energy. Bringing molecules together costs a gas's entropy here, so a barrier from the separate reactants probably grows too fast with temperature, by roughly 15 kJ/mol in 100 K, and these rates give no reliable activation energy."}, "known_errors": "These calculations missed their check against measurements, in every method. On 31 measured rates of molecules in water, ωB97M-V's barriers are 13 kJ/mol (17%) off on average, which is over a hundredfold in rate. It orders 49 of 53 clearly different pairs of molecules' rates rightly, but its differences are about as far off as the measured ones are large. Against 19 etch rates of Si, Ge and their compounds, each taken as one site's barrier, it's 27 kJ/mol (30%) off, and orders only 16 of 21 clear pairs rightly, so it doesn't predict selectivities. Its 22 activation energies are 30 kJ/mol (51%) too low on average. No molecule tested an oxidation, fluoride's attack on Si, or any bond of Si or Ge but Si–O, and nothing tested HfO₂, ZrO₂, a low-k film or any III–V compound but AlN. For Si–O bonds, ωB97M-V's barriers are 13 kJ/mol (19%) too high on average for four methylsiloxanes with H₃O⁺ and OH⁻, but 30 (30%) too low against six etch rates of silica. In our own tests, three new searches in place of the one, with an earlier and less thorough way of following them up, moved 102 barriers by 4 kJ/mol (6%) on average, 13 of them by over 10, and by at most 26. Converging and vibrating the structures again in a triple-zeta basis on every atom moved 21 smaller cases' barriers by 1.2 kJ/mol (1.4%) on average, and by at most 4. The forces leave out the grid's response. Adding it, on a finer grid, moved 34 structures' free energies by 0.3 kJ/mol on average (0.4% of a typical barrier), and by at most 3.", "separate_reactants": {"about": "The zero of every level is the cluster alone at 1 mol/L, and the etchant together with its waters at 1 mol/L, each in the continuum.", "cluster": {"centre": "Si2", "centre's_charge": 2.16, "centre's_neighbours": [{"atoms": "Si2–O5", "group": "O(Si), which leaves", "length_ang": 1.569, "bond_order": 0.81, "charge": -1.02, "hydrogen_bonds_accepted": 0}, {"atoms": "Si2–F1", "group": "F", "length_ang": 1.585, "bond_order": 0.66, "charge": -0.57, "hydrogen_bonds_accepted": 0, "angle_from_the_leaving_atom": 112}, {"atoms": "Si2–F3", "group": "F", "length_ang": 1.586, "bond_order": 0.66, "charge": -0.57, "hydrogen_bonds_accepted": 0, "angle_from_the_leaving_atom": 112}, {"atoms": "Si2–F4", "group": "F", "length_ang": 1.586, "bond_order": 0.66, "charge": -0.57, "hydrogen_bonds_accepted": 0, "angle_from_the_leaving_atom": 112}], "highest_filled_eV": -11.712, "lowest_empty_eV": 0.612}, "etchant_with_its_waters": {"molecules": "H₃NO + 3 H₂O", "highest_filled_eV": -10.059}}, "mechanism": "associative: the centre takes a new group, and the bond breaks afterwards", "lowest_path_found": [{"point": "the reactants' complex", "molecules": "Si₂H₃OF₃ + H₃NO + 3 H₂O", "free_energy_at_25_C_kJ_per_mol": {"ωB97M-V": 23.4, "PBE0-D3(BJ)": 28.3, "r²SCAN-D4": 21.3, "LC-ωPBE-D3(BJ)": 28.6, "CCSD(T)": 28.2, "ωB97M-V in C-PCM": 29.0}, "energy_without_thermal_terms_by_ωB97M-V_kJ_per_mol": -32.7, "centre": "Si2", "centre's_charge": 2.11, "centre's_neighbours": [{"atoms": "Si2–O5", "group": "O(Si), which leaves", "length_ang": 1.582, "bond_order": 0.8, "charge": -1.02, "hydrogen_bonds_accepted": 0}, {"atoms": "Si2–F1", "group": "F", "length_ang": 1.596, "bond_order": 0.64, "charge": -0.58, "hydrogen_bonds_accepted": 0, "angle_from_the_leaving_atom": 107}, {"atoms": "Si2–F3", "group": "F", "length_ang": 1.587, "bond_order": 0.65, "charge": -0.56, "hydrogen_bonds_accepted": 0, "angle_from_the_leaving_atom": 116}, {"atoms": "Si2–F4", "group": "F", "length_ang": 1.586, "bond_order": 0.66, "charge": -0.56, "hydrogen_bonds_accepted": 0, "angle_from_the_leaving_atom": 116}]}, {"point": "saddle 1", "what": "Between the two ends of its descents, Si2–O7 forms.", "unstable_mode_per_cm": "128i", "that_mode_mostly_changes": ["Si2–O7"], "free_energy_at_25_C_kJ_per_mol": {"ωB97M-V": 25.4, "PBE0-D3(BJ)": 29.4, "r²SCAN-D4": 23.5, "LC-ωPBE-D3(BJ)": 29.2, "CCSD(T)": 32.7, "ωB97M-V in C-PCM": 31.0}, "energy_without_thermal_terms_by_ωB97M-V_kJ_per_mol": -33.0, "centre": "Si2", "centre's_charge": 2.07, "centre's_neighbours": [{"atoms": "Si2–O5", "group": "O(Si), which leaves", "length_ang": 1.603, "bond_order": 0.76, "charge": -1.02, "hydrogen_bonds_accepted": 0}, {"atoms": "Si2–F1", "group": "F", "length_ang": 1.602, "bond_order": 0.64, "charge": -0.57, "hydrogen_bonds_accepted": 0, "angle_from_the_leaving_atom": 119}, {"atoms": "Si2–F3", "group": "F", "length_ang": 1.6, "bond_order": 0.63, "charge": -0.57, "hydrogen_bonds_accepted": 0, "angle_from_the_leaving_atom": 119}, {"atoms": "Si2–F4", "group": "F", "length_ang": 1.624, "bond_order": 0.6, "charge": -0.6, "hydrogen_bonds_accepted": 0, "angle_from_the_leaving_atom": 101}, {"atoms": "Si2–O7", "group": "OH(N)", "length_ang": 2.226, "bond_order": 0.23, "charge": -0.48, "hydrogen_bonds_accepted": 0, "angle_from_the_leaving_atom": 84}]}, {"point": "intermediate 1", "what": "an adduct", "molecules": "Si₂H₆NO₂F₃ + 3 H₂O", "free_energy_at_25_C_kJ_per_mol": {"ωB97M-V": 18.9, "PBE0-D3(BJ)": 20.4, "r²SCAN-D4": 12.9, "LC-ωPBE-D3(BJ)": 18.9, "CCSD(T)": 27.1, "ωB97M-V in C-PCM": 25.2}, "energy_without_thermal_terms_by_ωB97M-V_kJ_per_mol": -39.2, "centre": "Si2", "centre's_charge": 2.03, "centre's_neighbours": [{"atoms": "Si2–O5", "group": "O(Si), which leaves", "length_ang": 1.628, "bond_order": 0.72, "charge": -1.03, "hydrogen_bonds_accepted": 0}, {"atoms": "Si2–F1", "group": "F", "length_ang": 1.618, "bond_order": 0.61, "charge": -0.59, "hydrogen_bonds_accepted": 0, "angle_from_the_leaving_atom": 118}, {"atoms": "Si2–F3", "group": "F", "length_ang": 1.618, "bond_order": 0.61, "charge": -0.59, "hydrogen_bonds_accepted": 0, "angle_from_the_leaving_atom": 121}, {"atoms": "Si2–F4", "group": "F", "length_ang": 1.66, "bond_order": 0.56, "charge": -0.61, "hydrogen_bonds_accepted": 0, "angle_from_the_leaving_atom": 97}, {"atoms": "Si2–O7", "group": "OH(N)", "length_ang": 1.909, "bond_order": 0.39, "charge": -0.47, "hydrogen_bonds_accepted": 0, "angle_from_the_leaving_atom": 89}]}, {"point": "saddle 2", "what": "Between the two ends of its descents, H15 moves from O7 to O9.", "unstable_mode_per_cm": "377i", "that_mode_mostly_changes": ["O7–H15", "O9–H15"], "free_energy_at_25_C_kJ_per_mol": {"ωB97M-V": 26.7, "PBE0-D3(BJ)": 24.0, "r²SCAN-D4": 15.5, "LC-ωPBE-D3(BJ)": 23.2, "CCSD(T)": 38.6, "ωB97M-V in C-PCM": 37.2}, "energy_without_thermal_terms_by_ωB97M-V_kJ_per_mol": -26.0, "centre": "Si2", "centre's_charge": 2.02, "centre's_neighbours": [{"atoms": "Si2–O5", "group": "O(Si), which leaves", "length_ang": 1.634, "bond_order": 0.7, "charge": -1.03, "hydrogen_bonds_accepted": 0}, {"atoms": "Si2–F1", "group": "F", "length_ang": 1.63, "bond_order": 0.6, "charge": -0.59, "hydrogen_bonds_accepted": 0, "angle_from_the_leaving_atom": 117}, {"atoms": "Si2–F3", "group": "F", "length_ang": 1.628, "bond_order": 0.59, "charge": -0.59, "hydrogen_bonds_accepted": 0, "angle_from_the_leaving_atom": 120}, {"atoms": "Si2–F4", "group": "F", "length_ang": 1.667, "bond_order": 0.56, "charge": -0.63, "hydrogen_bonds_accepted": 0, "angle_from_the_leaving_atom": 95}, {"atoms": "Si2–O7", "group": "O(N)", "length_ang": 1.855, "bond_order": 0.44, "charge": -0.53, "hydrogen_bonds_accepted": 1, "angle_from_the_leaving_atom": 92}], "other_changing_bonds": [{"atoms": "O7–H15", "length_ang": 1.218, "bond_order": 0.4}, {"atoms": "O9–H15", "length_ang": 1.191, "bond_order": 0.43}]}, {"point": "intermediate 2", "what": "an adduct", "molecules": "Si₂H₆NO₂F₃ + 3 H₂O", "free_energy_at_25_C_kJ_per_mol": {"ωB97M-V": -19.5, "PBE0-D3(BJ)": -15.9, "r²SCAN-D4": -22.4, "LC-ωPBE-D3(BJ)": -21.6, "CCSD(T)": -12.0, "ωB97M-V in C-PCM": -11.4}, "energy_without_thermal_terms_by_ωB97M-V_kJ_per_mol": -79.7, "centre": "Si2", "centre's_charge": 2.0, "centre's_neighbours": [{"atoms": "Si2–O5", "group": "O(Si), which leaves", "length_ang": 1.66, "bond_order": 0.67, "charge": -1.01, "hydrogen_bonds_accepted": 1}, {"atoms": "Si2–F1", "group": "F", "length_ang": 1.687, "bond_order": 0.51, "charge": -0.63, "hydrogen_bonds_accepted": 0, "angle_from_the_leaving_atom": 93}, {"atoms": "Si2–F3", "group": "F", "length_ang": 1.634, "bond_order": 0.6, "charge": -0.6, "hydrogen_bonds_accepted": 0, "angle_from_the_leaving_atom": 118}, {"atoms": "Si2–F4", "group": "F", "length_ang": 1.684, "bond_order": 0.52, "charge": -0.64, "hydrogen_bonds_accepted": 0, "angle_from_the_leaving_atom": 92}, {"atoms": "Si2–O7", "group": "O(N)", "length_ang": 1.718, "bond_order": 0.62, "charge": -0.61, "hydrogen_bonds_accepted": 0, "angle_from_the_leaving_atom": 121}], "imaginary_modes_counted_as_real_per_cm": ["30i"]}, {"point": "saddle 3", "what": "Between the two ends of its descents, Si2–O11 forms.", "unstable_mode_per_cm": "56i", "that_mode_mostly_changes": ["Si2–O11"], "free_energy_at_25_C_kJ_per_mol": {"ωB97M-V": -3.6, "PBE0-D3(BJ)": 5.6, "r²SCAN-D4": -6.0, "LC-ωPBE-D3(BJ)": -1.5, "CCSD(T)": 6.4, "ωB97M-V in C-PCM": 4.4}, "energy_without_thermal_terms_by_ωB97M-V_kJ_per_mol": -67.5, "centre": "Si2", "centre's_charge": 1.98, "centre's_neighbours": [{"atoms": "Si2–O5", "group": "O(Si), which leaves", "length_ang": 1.661, "bond_order": 0.65, "charge": -1.02, "hydrogen_bonds_accepted": 1}, {"atoms": "Si2–F1", "group": "F", "length_ang": 1.653, "bond_order": 0.58, "charge": -0.61, "hydrogen_bonds_accepted": 0, "angle_from_the_leaving_atom": 106}, {"atoms": "Si2–F3", "group": "F", "length_ang": 1.669, "bond_order": 0.54, "charge": -0.62, "hydrogen_bonds_accepted": 0, "angle_from_the_leaving_atom": 98}, {"atoms": "Si2–F4", "group": "F", "length_ang": 1.67, "bond_order": 0.54, "charge": -0.62, "hydrogen_bonds_accepted": 0, "angle_from_the_leaving_atom": 99}, {"atoms": "Si2–O7", "group": "O(N)", "length_ang": 1.753, "bond_order": 0.58, "charge": -0.62, "hydrogen_bonds_accepted": 0, "angle_from_the_leaving_atom": 106}, {"atoms": "Si2–O11", "group": "OH₂", "length_ang": 2.969, "bond_order": 0.06, "charge": -0.74, "hydrogen_bonds_accepted": 1, "angle_from_the_leaving_atom": 178}]}, {"point": "intermediate 3", "what": "an adduct", "molecules": "Si₂H₈NO₃F₃ + 2 H₂O", "free_energy_at_25_C_kJ_per_mol": {"ωB97M-V": -14.4, "PBE0-D3(BJ)": -5.8, "r²SCAN-D4": -15.5, "LC-ωPBE-D3(BJ)": -16.7, "CCSD(T)": -0.8, "ωB97M-V in C-PCM": -4.5}, "energy_without_thermal_terms_by_ωB97M-V_kJ_per_mol": -88.3, "centre": "Si2", "centre's_charge": 1.94, "centre's_neighbours": [{"atoms": "Si2–O5", "group": "O(Si), which leaves", "length_ang": 1.719, "bond_order": 0.57, "charge": -1.03, "hydrogen_bonds_accepted": 0}, {"atoms": "Si2–F1", "group": "F", "length_ang": 1.684, "bond_order": 0.53, "charge": -0.64, "hydrogen_bonds_accepted": 0, "angle_from_the_leaving_atom": 95}, {"atoms": "Si2–F3", "group": "F", "length_ang": 1.684, "bond_order": 0.52, "charge": -0.64, "hydrogen_bonds_accepted": 0, "angle_from_the_leaving_atom": 170}, {"atoms": "Si2–F4", "group": "F", "length_ang": 1.69, "bond_order": 0.52, "charge": -0.63, "hydrogen_bonds_accepted": 0, "angle_from_the_leaving_atom": 93}, {"atoms": "Si2–O7", "group": "O(N)", "length_ang": 1.816, "bond_order": 0.49, "charge": -0.63, "hydrogen_bonds_accepted": 0, "angle_from_the_leaving_atom": 90}, {"atoms": "Si2–O11", "group": "OH₂", "length_ang": 1.939, "bond_order": 0.36, "charge": -0.7, "hydrogen_bonds_accepted": 0, "angle_from_the_leaving_atom": 87}]}, {"point": "saddle 4", "what": "Between the two ends of its descents, H19 moves from O9 to O10 and H22 moves from O11 to O9.", "unstable_mode_per_cm": "511i", "that_mode_mostly_changes": ["O9–H19", "O10–H19"], "free_energy_at_25_C_kJ_per_mol": {"ωB97M-V": 16.6, "PBE0-D3(BJ)": 19.3, "r²SCAN-D4": 1.6, "LC-ωPBE-D3(BJ)": 11.0, "CCSD(T)": 38.4, "ωB97M-V in C-PCM": 30.2}, "energy_without_thermal_terms_by_ωB97M-V_kJ_per_mol": -54.8, "note": "By ωB97M-V, with the thermal terms, it lies under a neighbouring minimum, and so is no barrier from that side.", "centre": "Si2", "centre's_charge": 1.91, "centre's_neighbours": [{"atoms": "Si2–O5", "group": "O(Si), which leaves", "length_ang": 1.775, "bond_order": 0.52, "charge": -0.98, "hydrogen_bonds_accepted": 1}, {"atoms": "Si2–F1", "group": "F", "length_ang": 1.708, "bond_order": 0.49, "charge": -0.64, "hydrogen_bonds_accepted": 0, "angle_from_the_leaving_atom": 91}, {"atoms": "Si2–F3", "group": "F", "length_ang": 1.695, "bond_order": 0.51, "charge": -0.64, "hydrogen_bonds_accepted": 0, "angle_from_the_leaving_atom": 92}, {"atoms": "Si2–F4", "group": "F", "length_ang": 1.698, "bond_order": 0.5, "charge": -0.65, "hydrogen_bonds_accepted": 0, "angle_from_the_leaving_atom": 91}, {"atoms": "Si2–O7", "group": "O(N)", "length_ang": 1.854, "bond_order": 0.47, "charge": -0.62, "hydrogen_bonds_accepted": 0, "angle_from_the_leaving_atom": 177}, {"atoms": "Si2–O11", "group": "OH", "length_ang": 1.786, "bond_order": 0.52, "charge": -0.86, "hydrogen_bonds_accepted": 1, "angle_from_the_leaving_atom": 93}], "other_changing_bonds": [{"atoms": "O9–H19", "length_ang": 1.257, "bond_order": 0.38}, {"atoms": "O9–H22", "length_ang": 1.03, "bond_order": 0.65}, {"atoms": "O10–H19", "length_ang": 1.167, "bond_order": 0.46}, {"atoms": "O11–H22", "length_ang": 1.532, "bond_order": 0.19}]}, {"point": "intermediate 4", "what": "an adduct", "molecules": "Si₂H₇NO₃F₃⁻ + H₃O⁺ + H₂O", "free_energy_at_25_C_kJ_per_mol": {"ωB97M-V": 17.5, "PBE0-D3(BJ)": 21.8, "r²SCAN-D4": 5.1, "LC-ωPBE-D3(BJ)": 13.0, "CCSD(T)": 37.9, "ωB97M-V in C-PCM": 30.6}, "energy_without_thermal_terms_by_ωB97M-V_kJ_per_mol": -57.5, "centre": "Si2", "centre's_charge": 1.92, "centre's_neighbours": [{"atoms": "Si2–O5", "group": "O(Si), which leaves", "length_ang": 1.796, "bond_order": 0.49, "charge": -0.96, "hydrogen_bonds_accepted": 1}, {"atoms": "Si2–F1", "group": "F", "length_ang": 1.708, "bond_order": 0.49, "charge": -0.64, "hydrogen_bonds_accepted": 0, "angle_from_the_leaving_atom": 90}, {"atoms": "Si2–F3", "group": "F", "length_ang": 1.694, "bond_order": 0.51, "charge": -0.64, "hydrogen_bonds_accepted": 0, "angle_from_the_leaving_atom": 91}, {"atoms": "Si2–F4", "group": "F", "length_ang": 1.696, "bond_order": 0.5, "charge": -0.65, "hydrogen_bonds_accepted": 0, "angle_from_the_leaving_atom": 90}, {"atoms": "Si2–O7", "group": "O(N)", "length_ang": 1.848, "bond_order": 0.47, "charge": -0.62, "hydrogen_bonds_accepted": 0, "angle_from_the_leaving_atom": 177}, {"atoms": "Si2–O11", "group": "OH", "length_ang": 1.772, "bond_order": 0.54, "charge": -0.88, "hydrogen_bonds_accepted": 1, "angle_from_the_leaving_atom": 93}]}, {"point": "saddle 5", "what": "Between the two ends of its descents, H19 moves from O10 to O5.", "unstable_mode_per_cm": "303i", "that_mode_mostly_changes": ["O5–H19", "O10–H19"], "free_energy_at_25_C_kJ_per_mol": {"ωB97M-V": 14.1, "PBE0-D3(BJ)": 18.1, "r²SCAN-D4": 1.8, "LC-ωPBE-D3(BJ)": 9.1, "CCSD(T)": 34.2, "ωB97M-V in C-PCM": 25.7}, "energy_without_thermal_terms_by_ωB97M-V_kJ_per_mol": -57.9, "note": "By ωB97M-V, with the thermal terms, it lies under a neighbouring minimum, and so is no barrier from that side.", "centre": "Si2", "centre's_charge": 1.92, "centre's_neighbours": [{"atoms": "Si2–O5", "group": "O(Si), which leaves", "length_ang": 1.815, "bond_order": 0.47, "charge": -0.93, "hydrogen_bonds_accepted": 1}, {"atoms": "Si2–F1", "group": "F", "length_ang": 1.706, "bond_order": 0.49, "charge": -0.64, "hydrogen_bonds_accepted": 0, "angle_from_the_leaving_atom": 89}, {"atoms": "Si2–F3", "group": "F", "length_ang": 1.692, "bond_order": 0.52, "charge": -0.64, "hydrogen_bonds_accepted": 0, "angle_from_the_leaving_atom": 91}, {"atoms": "Si2–F4", "group": "F", "length_ang": 1.693, "bond_order": 0.5, "charge": -0.65, "hydrogen_bonds_accepted": 0, "angle_from_the_leaving_atom": 90}, {"atoms": "Si2–O7", "group": "O(N)", "length_ang": 1.84, "bond_order": 0.48, "charge": -0.62, "hydrogen_bonds_accepted": 0, "angle_from_the_leaving_atom": 177}, {"atoms": "Si2–O11", "group": "OH", "length_ang": 1.766, "bond_order": 0.54, "charge": -0.88, "hydrogen_bonds_accepted": 1, "angle_from_the_leaving_atom": 93}], "other_changing_bonds": [{"atoms": "O5–H19", "length_ang": 1.279, "bond_order": 0.34}, {"atoms": "O10–H19", "length_ang": 1.147, "bond_order": 0.48}]}, {"point": "intermediate 5", "what": "an adduct", "molecules": "Si₂H₈NO₃F₃ + 2 H₂O", "free_energy_at_25_C_kJ_per_mol": {"ωB97M-V": 8.8, "PBE0-D3(BJ)": 15.8, "r²SCAN-D4": 4.5, "LC-ωPBE-D3(BJ)": 5.4, "CCSD(T)": 26.0, "ωB97M-V in C-PCM": 18.1}, "energy_without_thermal_terms_by_ωB97M-V_kJ_per_mol": -68.2, "centre": "Si2", "centre's_charge": 1.94, "centre's_neighbours": [{"atoms": "Si2–O5", "group": "OH(Si), which leaves", "length_ang": 1.889, "bond_order": 0.39, "charge": -0.84, "hydrogen_bonds_accepted": 0}, {"atoms": "Si2–F1", "group": "F", "length_ang": 1.678, "bond_order": 0.53, "charge": -0.64, "hydrogen_bonds_accepted": 0, "angle_from_the_leaving_atom": 89}, {"atoms": "Si2–F3", "group": "F", "length_ang": 1.685, "bond_order": 0.53, "charge": -0.64, "hydrogen_bonds_accepted": 0, "angle_from_the_leaving_atom": 177}, {"atoms": "Si2–F4", "group": "F", "length_ang": 1.682, "bond_order": 0.52, "charge": -0.64, "hydrogen_bonds_accepted": 0, "angle_from_the_leaving_atom": 88}, {"atoms": "Si2–O7", "group": "O(N)", "length_ang": 1.841, "bond_order": 0.46, "charge": -0.61, "hydrogen_bonds_accepted": 0, "angle_from_the_leaving_atom": 84}, {"atoms": "Si2–O11", "group": "OH", "length_ang": 1.752, "bond_order": 0.56, "charge": -0.88, "hydrogen_bonds_accepted": 1, "angle_from_the_leaving_atom": 87}]}, {"point": "saddle 6", "what": "Between the two ends of its descents, Si2–O5 breaks.", "unstable_mode_per_cm": "52i", "that_mode_mostly_changes": ["Si2–O5"], "free_energy_at_25_C_kJ_per_mol": {"ωB97M-V": 17.0, "PBE0-D3(BJ)": 22.2, "r²SCAN-D4": 13.4, "LC-ωPBE-D3(BJ)": 16.8, "CCSD(T)": 28.5, "ωB97M-V in C-PCM": 28.6}, "energy_without_thermal_terms_by_ωB97M-V_kJ_per_mol": -52.9, "centre": "Si2", "centre's_charge": 2.0, "centre's_neighbours": [{"atoms": "Si2–O5", "group": "OH(Si), which leaves", "length_ang": 3.16, "bond_order": 0.03, "charge": -0.92, "hydrogen_bonds_accepted": 0}, {"atoms": "Si2–F1", "group": "F", "length_ang": 1.644, "bond_order": 0.57, "charge": -0.6, "hydrogen_bonds_accepted": 0, "angle_from_the_leaving_atom": 71}, {"atoms": "Si2–F3", "group": "F", "length_ang": 1.63, "bond_order": 0.59, "charge": -0.61, "hydrogen_bonds_accepted": 0, "angle_from_the_leaving_atom": 174}, {"atoms": "Si2–F4", "group": "F", "length_ang": 1.68, "bond_order": 0.55, "charge": -0.63, "hydrogen_bonds_accepted": 0, "angle_from_the_leaving_atom": 88}, {"atoms": "Si2–O7", "group": "O(N)", "length_ang": 1.777, "bond_order": 0.54, "charge": -0.62, "hydrogen_bonds_accepted": 0, "angle_from_the_leaving_atom": 78}, {"atoms": "Si2–O11", "group": "OH", "length_ang": 1.683, "bond_order": 0.67, "charge": -0.9, "hydrogen_bonds_accepted": 1, "angle_from_the_leaving_atom": 77}]}, {"point": "the products' complex", "molecules": "SiH₄NO₂F₃ + SiH₄O + 2 H₂O", "free_energy_at_25_C_kJ_per_mol": {"ωB97M-V": -7.3, "PBE0-D3(BJ)": -6.9, "r²SCAN-D4": -14.0, "LC-ωPBE-D3(BJ)": -11.2, "CCSD(T)": 2.2, "ωB97M-V in C-PCM": -1.3}, "energy_without_thermal_terms_by_ωB97M-V_kJ_per_mol": -71.7, "centre": "Si2", "centre's_charge": 2.01, "centre's_neighbours": [{"atoms": "Si2–O5", "group": "OH(Si), which leaves", "length_ang": 3.84, "bond_order": 0, "charge": -0.9, "hydrogen_bonds_accepted": 1}, {"atoms": "Si2–F1", "group": "F", "length_ang": 1.684, "bond_order": 0.52, "charge": -0.64, "hydrogen_bonds_accepted": 0}, {"atoms": "Si2–F3", "group": "F", "length_ang": 1.634, "bond_order": 0.6, "charge": -0.6, "hydrogen_bonds_accepted": 0}, {"atoms": "Si2–F4", "group": "F", "length_ang": 1.68, "bond_order": 0.52, "charge": -0.64, "hydrogen_bonds_accepted": 0}, {"atoms": "Si2–O7", "group": "O(N)", "length_ang": 1.727, "bond_order": 0.6, "charge": -0.61, "hydrogen_bonds_accepted": 0}, {"atoms": "Si2–O11", "group": "OH", "length_ang": 1.662, "bond_order": 0.7, "charge": -0.88, "hydrogen_bonds_accepted": 1}]}], "barrier": {"at_25_C_kJ_per_mol": {"ωB97M-V": 37.0, "PBE0-D3(BJ)": 38.1, "r²SCAN-D4": 35.8, "LC-ωPBE-D3(BJ)": 38.5, "CCSD(T)": 50.4, "ωB97M-V in C-PCM": 42.0}, "range_over_the_methods_kJ_per_mol": 14.6, "that_range_as_percent_of_ωB97M-V's_barrier": 39, "by_ωB97M-V_it_runs": "from intermediate 2 to intermediate 4", "its_parts_by_ωB97M-V_kJ_per_mol": {"energy_in_a_vacuum": 63.6, "the_continuum": -41.5, "zero_point_energy": 3.2, "thermal_enthalpy": -8.3, "minus_T_times_entropy": 20.0}, "the_same_rise_by_the_structures'_B3LYP-D4_kJ_per_mol": 41.4}, "rates": [{"celsius": 25, "barrier_by_ωB97M-V_kJ_per_mol": 37.0, "log10_of_the_rate_per_second_with_1_mol_per_L_of_etchant": {"ωB97M-V": 6.3, "PBE0-D3(BJ)": 6.1, "r²SCAN-D4": 6.5, "LC-ωPBE-D3(BJ)": 6.1, "CCSD(T)": 4.0, "ωB97M-V in C-PCM": 5.4}}, {"celsius": 80, "barrier_by_ωB97M-V_kJ_per_mol": 39.9, "log10_of_the_rate_per_second_with_1_mol_per_L_of_etchant": {"ωB97M-V": 7.0, "PBE0-D3(BJ)": 6.8, "r²SCAN-D4": 7.3, "LC-ωPBE-D3(BJ)": 6.9, "CCSD(T)": 4.9, "ωB97M-V in C-PCM": 5.8}}], "another_path": {"mechanism": "associative: the centre takes a new group, and the bond breaks afterwards", "points": ["the reactants' complex", {"point": "saddle 7", "what": "Between the two ends of its descents, Si2–O11 forms and H17 moves from O11 to N8.", "unstable_mode_per_cm": "54i", "that_mode_mostly_changes": ["Si2–O11"], "free_energy_at_25_C_kJ_per_mol": {"ωB97M-V": 33.6, "PBE0-D3(BJ)": 37.1, "r²SCAN-D4": 31.2, "LC-ωPBE-D3(BJ)": 37.4, "CCSD(T)": 40.0, "ωB97M-V in C-PCM": 38.5}, "energy_without_thermal_terms_by_ωB97M-V_kJ_per_mol": -24.9, "centre": "Si2", "centre's_charge": 2.09, "centre's_neighbours": [{"atoms": "Si2–O5", "group": "O(Si), which leaves", "length_ang": 1.587, "bond_order": 0.78, "charge": -1.02, "hydrogen_bonds_accepted": 0}, {"atoms": "Si2–F1", "group": "F", "length_ang": 1.591, "bond_order": 0.65, "charge": -0.57, "hydrogen_bonds_accepted": 0, "angle_from_the_leaving_atom": 118}, {"atoms": "Si2–F3", "group": "F", "length_ang": 1.611, "bond_order": 0.62, "charge": -0.59, "hydrogen_bonds_accepted": 0, "angle_from_the_leaving_atom": 104}, {"atoms": "Si2–F4", "group": "F", "length_ang": 1.592, "bond_order": 0.65, "charge": -0.57, "hydrogen_bonds_accepted": 0, "angle_from_the_leaving_atom": 118}, {"atoms": "Si2–O11", "group": "OH₂", "length_ang": 2.486, "bond_order": 0.15, "charge": -0.73, "hydrogen_bonds_accepted": 1, "angle_from_the_leaving_atom": 82}]}, {"point": "intermediate 6", "what": "an adduct", "molecules": "Si₂H₄O₂F₃⁻ + H₄NO⁺ + 2 H₂O", "free_energy_at_25_C_kJ_per_mol": {"ωB97M-V": -22.9, "PBE0-D3(BJ)": -21.4, "r²SCAN-D4": -26.9, "LC-ωPBE-D3(BJ)": -25.4, "CCSD(T)": -11.8, "ωB97M-V in C-PCM": -14.7}, "energy_without_thermal_terms_by_ωB97M-V_kJ_per_mol": -92.9, "centre": "Si2", "centre's_charge": 2.0, "centre's_neighbours": [{"atoms": "Si2–O5", "group": "O(Si), which leaves", "length_ang": 1.652, "bond_order": 0.69, "charge": -1.03, "hydrogen_bonds_accepted": 0}, {"atoms": "Si2–F1", "group": "F", "length_ang": 1.694, "bond_order": 0.52, "charge": -0.65, "hydrogen_bonds_accepted": 0, "angle_from_the_leaving_atom": 92}, {"atoms": "Si2–F3", "group": "F", "length_ang": 1.638, "bond_order": 0.6, "charge": -0.6, "hydrogen_bonds_accepted": 0, "angle_from_the_leaving_atom": 119}, {"atoms": "Si2–F4", "group": "F", "length_ang": 1.732, "bond_order": 0.47, "charge": -0.62, "hydrogen_bonds_accepted": 1, "angle_from_the_leaving_atom": 92}, {"atoms": "Si2–O11", "group": "OH", "length_ang": 1.685, "bond_order": 0.66, "charge": -0.86, "hydrogen_bonds_accepted": 2, "angle_from_the_leaving_atom": 121}]}, {"point": "saddle 8", "what": "Between the two ends of its descents, Si2–O7 forms, H15 moves from O9 to O11 and H19 moves from O7 to O9.", "unstable_mode_per_cm": "449i", "that_mode_mostly_changes": ["O7–H19", "O9–H19"], "free_energy_at_25_C_kJ_per_mol": {"ωB97M-V": 26.1, "PBE0-D3(BJ)": 30.6, "r²SCAN-D4": 16.7, "LC-ωPBE-D3(BJ)": 22.2, "CCSD(T)": 46.9, "ωB97M-V in C-PCM": 38.4}, "energy_without_thermal_terms_by_ωB97M-V_kJ_per_mol": -36.9, "centre": "Si2", "centre's_charge": 1.94, "centre's_neighbours": [{"atoms": "Si2–O5", "group": "O(Si), which leaves", "length_ang": 1.725, "bond_order": 0.57, "charge": -1.03, "hydrogen_bonds_accepted": 0}, {"atoms": "Si2–F1", "group": "F", "length_ang": 1.691, "bond_order": 0.52, "charge": -0.64, "hydrogen_bonds_accepted": 0, "angle_from_the_leaving_atom": 89}, {"atoms": "Si2–F3", "group": "F", "length_ang": 1.664, "bond_order": 0.55, "charge": -0.63, "hydrogen_bonds_accepted": 0, "angle_from_the_leaving_atom": 99}, {"atoms": "Si2–F4", "group": "F", "length_ang": 1.69, "bond_order": 0.53, "charge": -0.64, "hydrogen_bonds_accepted": 0, "angle_from_the_leaving_atom": 166}, {"atoms": "Si2–O7", "group": "O(N)", "length_ang": 2.219, "bond_order": 0.23, "charge": -0.51, "hydrogen_bonds_accepted": 1, "angle_from_the_leaving_atom": 83}, {"atoms": "Si2–O11", "group": "OH", "length_ang": 1.738, "bond_order": 0.59, "charge": -0.9, "hydrogen_bonds_accepted": 1, "angle_from_the_leaving_atom": 90}], "other_changing_bonds": [{"atoms": "O7–H19", "length_ang": 1.218, "bond_order": 0.41}, {"atoms": "O9–H19", "length_ang": 1.198, "bond_order": 0.43}, {"atoms": "O11–H15", "length_ang": 1.737, "bond_order": 0.11}], "other_imaginary_modes_counted_as_real_per_cm": ["26i"]}, "intermediate 3", "saddle 4", "intermediate 4", "saddle 5", "intermediate 5", "saddle 6", "the products' complex"], "barrier_at_25_C_kJ_per_mol": {"ωB97M-V": 49.0, "PBE0-D3(BJ)": 52.0, "r²SCAN-D4": 43.6, "LC-ωPBE-D3(BJ)": 47.6, "CCSD(T)": 58.7, "ωB97M-V in C-PCM": 53.1}}, "net_reaction": {"about": "That bond's reaction with the neutral reagent, between separate molecules in the continuum with no explicit water, each at 1 mol/L but for water, which is pure. Against eight measured equilibria, ωB97M-V's net reactions are 28 kJ/mol (109%) too favourable for the four in which HF replaces a borate's OH, and 6 (47%) off on average for the rest.", "smiles": "F[Si](F)(F)O[SiH3] + NO >> NO[Si](F)(F)F + O[SiH3]", "free_energy_at_25_C_kJ_per_mol": {"ωB97M-V": 19.6, "PBE0-D3(BJ)": 21.8, "r²SCAN-D4": 17.4, "LC-ωPBE-D3(BJ)": 24.5, "CCSD(T)": 20.9, "ωB97M-V in C-PCM": 22.7}, "energy_without_thermal_terms_by_ωB97M-V_kJ_per_mol": 21.8}, "other_saddles_or_held_points": {"about": "These are the structures' own B3LYP-D4 energies, with no thermal terms, above the reactants' complex. None is on the paths above.", "list": [{"between": ["an adduct", "an adduct"], "is_a_saddle": true, "energy_kJ_per_mol": -8.6, "changing_bonds_ang": ["Si–O 2.74"]}, {"between": ["the reactants' complex", "intermediate 2"], "is_a_saddle": false, "energy_kJ_per_mol": 12.8, "changing_bonds_ang": ["Si–O 3.37"]}, {"between": ["intermediate 6", "an adduct"], "is_a_saddle": true, "energy_kJ_per_mol": 13.0, "changing_bonds_ang": ["Si–N 3.16", "O–H 1.08", "O–H 1.39"]}]}, "starts_in_the_search": 10011, "series": ["Si–OSiH₃, with OH or F on the centre, in which what changes is the number of F groups on the centre", "Si–OSiH₃, with F or OSiH₃ on the centre, in which what changes is the number of OSiH₃ groups on the centre", "SiF₃ bound to another Si through O, in which what changes is the group that leaves", "Si–OSiH₃, with F or CH₃ on the centre, in which what changes is the number of CH₃ groups on the centre", "SiF₃ bound to SiH₃ through a bridge, in which what changes is the bridge", "SiF₃–OSiH₃ with each etchant"], "structures_ang": {"the separate cluster": ["F -0.840 -1.371 2.127", "Si -1.008 -0.107 1.184", "F -0.867 1.173 2.108", "F -2.503 -0.129 0.655", "O 0.038 -0.112 0.014", "Si 1.081 0.096 -1.262", "H 1.416 1.532 -1.351", "H 0.395 -0.367 -2.486", "H 2.287 -0.714 -0.989"], "the reactants' complex": ["F 2.468 2.347 1.576", "Si 1.311 1.632 0.740", "F 2.003 0.306 0.211", "F 0.221 1.274 1.835", "O 0.846 2.652 -0.376", "Si -0.257 3.063 -1.558", "O -0.670 0.278 -0.625", "N -0.189 -0.748 -1.494", "O 0.057 -2.298 2.393", "O 0.501 -3.076 -0.166", "O -2.049 -0.914 1.335", "H 0.117 4.433 -1.973", "H -1.622 3.063 -0.994", "H -0.132 2.141 -2.705", "H -1.193 -0.194 0.080", "H -0.823 -0.765 -2.301", "H 0.703 -0.395 -1.852", "H 0.744 -1.672 2.667", "H 0.333 -2.610 1.492", "H 1.417 -3.253 -0.430", "H 0.235 -2.256 -0.678", "H -2.679 -1.581 1.022", "H -1.341 -1.426 1.802"], "saddle 1": ["F -0.285 2.866 0.960", "Si -1.662 2.112 0.642", "F -1.984 1.855 -0.904", "F -2.642 3.390 0.853", "O -2.253 1.098 1.734", "Si -2.333 -0.500 2.185", "O -0.249 0.455 0.180", "N 1.022 0.337 0.808", "O -0.019 -0.075 -2.340", "O 3.018 -1.244 -0.352", "O 2.008 -1.809 -2.799", "H -1.015 -0.947 2.688", "H -2.760 -1.325 1.035", "H -3.336 -0.571 3.269", "H -0.120 0.249 -0.807", "H 1.354 1.293 0.973", "H 0.832 -0.066 1.730", "H 0.171 0.723 -2.856", "H 0.710 -0.715 -2.562", "H 3.133 -1.995 0.251", "H 2.286 -0.698 0.050", "H 1.698 -2.726 -2.834", "H 2.427 -1.706 -1.905"], "intermediate 1": ["F -0.141 2.800 1.191", "Si -1.261 1.692 0.822", "F -2.017 1.765 -0.607", "F -2.470 2.528 1.593", "O -1.335 0.350 1.741", "Si -2.161 -0.199 3.071", "O 0.114 0.861 -0.209", "N 1.248 0.306 0.449", "O -0.626 -0.693 -2.010", "O 3.052 -1.171 -1.125", "O 1.510 -1.635 -3.300", "H -3.610 -0.265 2.774", "H -1.922 0.701 4.223", "H -1.640 -1.551 3.366", "H -0.182 0.200 -0.984", "H 1.769 1.114 0.805", "H 0.885 -0.201 1.265", "H 0.138 -1.061 -2.542", "H -1.187 -0.217 -2.642", "H 3.800 -0.576 -1.287", "H 2.412 -0.639 -0.579", "H 1.469 -2.590 -3.461", "H 2.156 -1.520 -2.554"], "saddle 2": ["F -0.337 3.003 0.888", "Si -1.508 1.922 0.545", "F -2.090 1.711 -0.961", "F -2.683 3.057 0.872", "O -1.957 0.902 1.740", "Si -2.139 -0.698 2.094", "O -0.172 0.770 -0.032", "N 1.021 0.592 0.720", "O 0.132 0.168 -2.344", "O 2.825 -1.350 -0.150", "O 1.710 -1.866 -2.532", "H -0.811 -1.335 2.272", "H -2.870 -1.381 1.000", "H -2.908 -0.792 3.354", "H 0.000 0.471 -1.200", "H 1.429 1.523 0.853", "H 0.737 0.262 1.648", "H 0.550 0.902 -2.824", "H 0.744 -0.645 -2.445", "H 2.767 -2.056 0.511", "H 2.174 -0.656 0.152", "H 1.222 -2.704 -2.516", "H 2.164 -1.801 -1.646"], "intermediate 2": ["F 0.746 2.401 0.897", "Si 0.294 1.561 -0.495", "F 0.786 2.821 -1.412", "F -0.020 0.673 -1.891", "O -1.301 1.501 -0.040", "Si -2.126 2.149 1.250", "O 1.420 0.377 0.033", "N 1.611 -0.828 -0.653", "O 3.905 -1.888 0.513", "O -2.617 -0.735 -1.149", "O -0.620 -2.377 -0.254", "H -3.544 1.768 1.058", "H -2.003 3.624 1.262", "H -1.633 1.587 2.529", "H -2.216 0.110 -0.851", "H 2.469 -1.271 -0.237", "H 1.757 -0.663 -1.658", "H 3.792 -2.800 0.828", "H 4.141 -1.383 1.308", "H -3.455 -0.800 -0.667", "H 0.771 -1.462 -0.518", "H -1.397 -1.834 -0.546", "H -0.761 -2.531 0.693"], "saddle 3": ["F -0.775 -1.497 1.781", "Si -0.182 -0.836 0.387", "F -0.932 0.598 0.793", "F 0.910 -2.097 0.299", "O -1.225 -1.293 -0.823", "Si -1.435 -2.679 -1.700", "O 1.097 0.069 -0.400", "N 0.924 1.423 -0.712", "O 1.323 2.652 1.747", "O -1.460 1.206 -2.197", "O 1.610 0.053 2.580", "H -2.653 -2.493 -2.520", "H -1.609 -3.843 -0.798", "H -0.271 -2.915 -2.588", "H -2.203 1.766 -1.923", "H 0.960 2.008 0.165", "H 0.033 1.566 -1.247", "H 1.422 1.774 2.189", "H 0.542 3.054 2.155", "H -1.648 0.330 -1.805", "H 1.715 1.686 -1.313", "H 1.339 -0.261 3.457", "H 2.518 -0.272 2.471"], "intermediate 3": ["F 0.885 -2.050 2.091", "Si -0.328 -1.449 1.090", "F -1.489 -1.472 2.309", "F -0.782 -2.998 0.589", "O 0.702 -1.212 -0.265", "Si 1.109 -2.108 -1.569", "O -0.023 0.257 1.632", "N 1.103 0.902 1.132", "O -1.250 1.325 -1.484", "O -0.112 3.250 0.171", "O -1.763 -0.775 -0.029", "H 1.761 -3.387 -1.185", "H 2.070 -1.314 -2.376", "H -0.071 -2.418 -2.417", "H -1.548 0.046 -0.583", "H 0.829 1.864 0.833", "H 1.447 0.363 0.311", "H -2.578 -0.585 0.462", "H -0.591 1.114 -2.163", "H -0.846 2.045 -0.946", "H -0.739 3.667 0.784", "H 0.375 3.984 -0.236", "H 1.842 0.951 1.848"], "saddle 4": ["F 1.120 0.649 1.979", "Si 0.832 0.731 0.297", "F 1.143 2.398 0.322", "F 0.590 0.748 -1.384", "O -0.900 0.998 0.574", "Si -1.648 1.319 2.004", "O 2.654 0.534 0.014", "N 2.995 -0.503 -0.840", "O -1.149 -2.017 -1.302", "O -2.353 0.075 -1.322", "O 0.652 -1.044 0.228", "H -3.075 1.582 1.684", "H -1.089 2.518 2.676", "H -1.595 0.171 2.944", "H -1.816 0.528 -0.569", "H 3.957 -0.812 -0.642", "H 2.939 -0.214 -1.829", "H -0.759 -2.224 -2.167", "H -1.846 -0.974 -1.385", "H -3.267 -0.027 -1.006", "H 2.331 -1.290 -0.684", "H -0.380 -1.696 -0.697", "H 0.663 -1.451 1.105"], "intermediate 4": ["F 1.090 0.580 1.985", "Si 0.844 0.680 0.297", "F 1.164 2.343 0.354", "F 0.605 0.736 -1.381", "O -0.907 0.975 0.567", "Si -1.638 1.326 2.009", "O 2.662 0.476 0.031", "N 3.007 -0.583 -0.794", "O -1.165 -1.986 -1.494", "O -2.384 0.187 -1.246", "O 0.631 -1.077 0.201", "H -1.611 0.176 2.945", "H -3.055 1.631 1.688", "H -1.031 2.509 2.664", "H -1.966 -0.759 -1.440", "H 3.947 -0.922 -0.546", "H 3.009 -0.304 -1.788", "H -0.455 -1.731 -0.826", "H -1.743 0.595 -0.479", "H -2.290 0.730 -2.048", "H 2.306 -1.344 -0.658", "H -1.638 -2.742 -1.111", "H 0.618 -1.496 1.072"], "saddle 5": ["F 0.981 0.478 2.065", "Si 0.803 0.642 0.376", "F 1.086 2.304 0.517", "F 0.600 0.773 -1.299", "O -0.977 0.908 0.611", "Si -1.739 1.221 2.056", "O 2.623 0.474 0.160", "N 3.013 -0.554 -0.685", "O -1.211 -2.030 -1.491", "O -2.398 0.214 -1.225", "O 0.605 -1.105 0.202", "H -1.722 0.044 2.956", "H -3.148 1.529 1.707", "H -1.139 2.388 2.740", "H -1.999 -0.704 -1.465", "H 3.946 -0.891 -0.410", "H 3.052 -0.241 -1.667", "H -0.791 -2.194 -2.349", "H -1.723 0.590 -0.378", "H -2.287 0.792 -1.998", "H 2.317 -1.326 -0.602", "H -0.471 -1.747 -0.874", "H 0.579 -1.563 1.053"], "intermediate 5": ["F 2.148 -0.745 0.680", "Si 1.212 0.632 0.469", "F 2.509 1.584 -0.031", "F 1.418 1.069 2.080", "O -0.297 -0.368 1.010", "Si -1.810 0.261 1.431", "O 0.038 2.048 0.431", "N -0.330 2.536 -0.813", "O -0.072 -2.258 -1.892", "O -0.246 -2.878 0.702", "O 0.794 0.220 -1.181", "H -2.465 0.886 0.263", "H -2.585 -0.930 1.848", "H -1.679 1.202 2.558", "H 1.547 0.335 -1.780", "H 0.223 3.371 -1.059", "H -0.220 -1.404 0.945", "H -0.159 1.785 -1.519", "H 0.637 -2.650 -2.423", "H -0.139 -2.843 -0.288", "H 0.246 -1.344 -1.665", "H 0.558 -3.302 1.041", "H -1.328 2.793 -0.806"], "saddle 6": ["F -0.063 1.835 2.404", "Si 1.007 1.490 1.204", "F 2.440 2.008 1.785", "F 0.568 2.929 0.456", "O -1.827 0.347 0.399", "Si -2.382 1.163 -0.923", "O 1.023 -0.119 1.957", "N 1.569 -1.226 1.315", "O 0.565 -1.279 -2.113", "O -0.734 -2.137 0.074", "O 1.291 0.781 -0.296", "H -3.540 0.466 -1.542", "H -2.810 2.495 -0.438", "H -1.332 1.326 -1.960", "H -1.497 -0.579 0.293", "H 2.085 -1.787 2.007", "H 0.838 -0.540 -1.526", "H 0.019 -0.862 -2.798", "H -1.211 -2.980 0.095", "H -0.383 -2.021 -0.845", "H 2.209 -0.952 0.553", "H 1.379 1.436 -1.004", "H 0.786 -1.793 0.902"], "the products' complex": ["F 0.474 -1.557 -1.092", "Si -0.860 -2.029 -0.179", "F -0.943 -3.433 -1.010", "F -2.109 -2.527 0.828", "O 0.994 1.118 1.005", "Si -0.299 1.862 1.732", "O 0.096 -2.010 1.259", "N 1.409 -1.537 1.254", "O -0.784 1.065 -2.605", "O 1.541 1.846 -1.455", "O -1.704 -0.706 -0.727", "H -0.837 0.907 2.728", "H -1.336 2.202 0.729", "H 0.131 3.104 2.422", "H 1.249 1.400 0.070", "H 1.955 -1.938 0.478", "H 1.835 -1.819 2.147", "H -1.416 1.798 -2.655", "H 0.717 1.571 -1.939", "H 2.257 1.325 -1.848", "H 1.397 -0.477 1.176", "H -1.162 0.442 -1.938", "H -2.603 -0.606 -0.382"], "saddle 7": ["F 0.953 -0.436 1.494", "Si 2.106 -0.518 0.401", "F 3.329 -1.035 1.313", "F 2.663 0.911 -0.027", "O 1.984 -1.626 -0.729", "Si 1.259 -2.383 -2.014", "O -0.898 2.519 1.961", "N -0.296 2.679 0.679", "O -2.297 0.200 2.027", "O -2.150 -0.943 -0.448", "O 0.169 0.461 -0.810", "H -0.044 -2.930 -1.577", "H 2.165 -3.472 -2.433", "H 1.073 -1.410 -3.113", "H -1.381 1.652 1.928", "H -0.815 3.424 0.203", "H -0.060 1.295 -0.277", "H -3.225 0.405 2.217", "H -1.301 -0.489 -0.673", "H -1.934 -1.887 -0.433", "H 0.635 3.063 0.864", "H 0.370 0.781 -1.703", "H -2.308 -0.261 1.150"], "intermediate 6": ["F 0.314 0.406 -3.429", "Si 0.807 0.318 -1.811", "F 2.059 1.319 -2.145", "F 1.312 0.341 -0.154", "O 1.052 -1.312 -1.910", "Si 1.547 -2.506 -0.887", "O -0.383 1.038 2.818", "N -0.109 -0.167 2.161", "O -0.952 2.636 0.840", "O -2.153 -0.745 0.414", "O -0.673 0.940 -1.296", "H 0.685 -2.567 0.319", "H 2.955 -2.301 -0.471", "H 1.438 -3.785 -1.627", "H -0.833 2.075 0.034", "H -0.961 -0.512 1.636", "H 0.179 -0.853 2.871", "H -1.271 1.164 -2.026", "H -0.605 1.698 2.078", "H -1.749 -0.152 -0.258", "H -0.299 3.347 0.753", "H -3.005 -0.337 0.632", "H 0.648 -0.046 1.459"], "saddle 8": ["F -0.692 -2.350 -1.735", "Si 0.054 -0.835 -1.832", "F 1.248 -1.341 -2.874", "F -1.050 -0.421 -3.042", "O 0.854 -1.172 -0.342", "Si 2.228 -0.604 0.344", "O -1.634 -0.312 -0.489", "N -1.656 -1.197 0.584", "O -0.967 1.907 0.140", "O -0.098 2.044 2.647", "O 0.542 0.829 -1.715", "H 2.660 -1.592 1.366", "H 2.016 0.696 1.032", "H 3.319 -0.439 -0.649", "H -0.187 1.798 -0.473", "H -2.237 -2.014 0.347", "H -2.042 -0.748 1.428", "H 0.348 1.325 -2.523", "H -1.391 0.808 -0.078", "H -0.728 1.661 3.279", "H -0.619 1.951 1.080", "H 0.709 1.513 2.750", "H -0.676 -1.510 0.756"]}, "run_times": ["search by a learned potential (OrbMol-v2) plus a model of solvation, 2 runs (14 to 23 atoms): 363 to 1,700 s each on 16 vCPUs (AMD EPYC).", "convergence of saddles, with the descents to their ends, by B3LYP-D4 in C-PCM water, in PySCF, 16 runs (23 atoms): 102 to 1,679 s each on 8 vCPUs (AMD EPYC, Intel Xeon).", "relaxation of the lowest candidates by B3LYP-D4 in C-PCM water, in PySCF, 8 runs (23 atoms): 321 to 518 s each on 8 vCPUs (AMD EPYC, Intel Xeon).", "vibrations by B3LYP-D4 in C-PCM water, in PySCF, 16 runs (23 atoms): 395 to 704 s each on 16 vCPUs (AMD EPYC, Intel Xeon).", "def2-TZVPD single points in PySCF, in four functionals in SMD water, and in ωB97M-V also in C-PCM and a vacuum, 24 runs (5 to 23 atoms): 28 to 828 s each on 4 vCPUs (AMD EPYC, Intel Xeon).", "search by a learned potential (OrbMol-v2) plus a model of solvation, 4 runs (5 to 9 atoms): 18 to 191 s each on 4 vCPUs (AMD EPYC).", "relaxation of the lowest candidates by B3LYP-D4 in C-PCM water, in PySCF, 5 runs (5 to 14 atoms): 17 to 142 s each on 4 vCPUs (AMD EPYC).", "vibrations by B3LYP-D4 in C-PCM water, in PySCF, 5 runs (5 to 14 atoms): 15 to 194 s each on 4 vCPUs (AMD EPYC, Intel Xeon)."]}